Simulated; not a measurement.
{"formula": "ScRhB4", "space_group": "Cmmm", "property": "optical response and colour of a metal", "method": {"name": "r²SCAN", "program": "dft", "known_error": "In our tests on 21 metals, its reflectance near 633 nm missed the measured one by 4 percentage points in the median, but by 19 to 28 in copper, TiN and AuAl₂, and in an earlier test by 38 in VN."}, "notes": ["The spectrum is that of independent particles, without local fields or spin–orbit coupling. The free electrons' damping isn't calculated, but taken as 0.1 eV. The transitions between bands are smeared by 0.1 eV, and their lifetimes, which would smooth peaks and dips, are left out.", "A reflectance is a flat surface's at normal incidence, and the colour is that of its mirror reflection in daylight. They and ε are means over polarisations. The film is free-standing and has that mean ε, and the sunlight is AM1.5G. The sphere is far smaller than the wavelength, and a value for a range is a mean over photon energy. The dip is the lowest clear local minimum from 390 to 750 nm, and its place is only rough.", "The lowest plasmon is taken as the first energy at which ε₁ rises through zero with an ε₂ under 2, or under 5 if that zero is sharp. The strongest peak of energy loss can lie far higher. Over 8 eV ε₁ often grazes zero, so the plasmon can be many eV wide, and another zero could have counted. Its energy hasn't been tested against measurement."], "values": {"unscreened_plasma_energy_of_free_electrons_eV": 3.87, "least_unscreened_plasma_energy_over_polarisations_eV": 3.37, "polarisation_of_plasmon_and_onset": "along a", "lowest_plasmon_eV": 22.27, "interband_onset_eV": null, "reflectance_percent": {"450 nm": 50, "550 nm": 46, "633 nm": 43, "650 nm": 42}, "permittivity_at_633_nm": {"ε1": 13, "ε2": 15}, "dip_in_reflectance": {"wavelength_nm": 700, "reflectance_percent": 40}, "interband_ε2": {"0.5 eV": 24, "0.75 eV": 24, "1 eV": 19, "1.25 eV": 12, "1.5 eV": 11, "2 eV": 15, "3 eV": 15, "5 eV": 7.9}, "colour_CIELAB": {"L*": 73, "a*": -1, "b*": -4, "C*": 4}, "sunlight_absorbed_by_an_opaque_piece_percent": 51, "daylight_through_a_10_nm_film_percent": 24, "width_of_hyperbolic_range_eV": 0.0, "absorption_of_a_small_sphere_in_water_um2_per_um3": {"400 to 700 nm": 11, "700 to 1350 nm": 6.8}, "mean_interband_ε2_from_800_to_2500_nm": 18}, "structure": {"cell": {"a": 7.236, "b": 9.174, "c": 3.416}, "sites": [["Sc", "4i", 0, 0.2027, 0], ["Rh", "4g", 0.3094, 0, 0], ["B", "4h", 0.1177, 0, 0.5], ["B", "4j", 0, 0.4058, 0.5], ["B", "8q", 0.222, 0.3393, 0.5]], "relaxed_in": "r²SCAN", "starting_structure": "a calculated one, made by putting other elements into a structure from the Materials Project or the Crystallography Open Database and relaxing it with the learned potential PET-OMat"}, "ground_state": {"method": "r²SCAN", "program": "dft", "energy_above_hull_meV_per_atom": 8, "magnetic_order": "none"}, "notes_on_the_results": {"notes": ["The free electrons' plasma energy is 3.87 eV (4.6 along a, 3.5 along b and 3.4 along c). The plasmon is given for light polarised along a, where the crystal conducts best. That polarisation's ε₁ first rises through zero at 1.68 eV, but with an ε₂ of 7.7 that is too damped to count as a plasmon. The lowest zero that is sharp, or has little loss, is the plasmon at 22.27 eV.", "Up to 8 eV, the mean ε₂ of the transitions between bands has a local peak of 20 at 2.5 eV. For light polarised along a, the ε₂ of the transitions between bands is already over 1 at 0.3 eV, the lowest energy that is looked at, so no onset is given. A clear window, in which it stays under 1 just above the plasmon, is looked for only where the plasmon lies under 5 eV.", "At 633 nm, by axis, ε is 5.6 + 9.8i along a, 14 + 14i along b and 20 + 21i along c. Depending on the polarisation, it reflects 36% along a, 43% along b and 50% along c, a contrast of 15 points by the unrounded values.", "Between 0.5 and 5 eV, a small sphere of it in water absorbs with its most prominent peak at 1.63 eV, where its cross-section for each volume is 9.8 μm² per μm³ and ε is −1.2 + 8.1i for the polarisation that absorbs most. By 5 eV that cross-section has risen further, to 59. The sphere's plasmon needs ε₁ near −3.5 and a small ε₂.", "From 3.55 eV to 8 eV, the highest that is looked at, ε₁ is negative for one polarisation and positive for another, and that is the widest of several such stretches. But to count as hyperbolic it has to be larger in size than ε₂ in both, and no such range is 0.05 eV wide. Within that stretch it comes nearest at 4.64 eV, where ε is 2.1 + 8.7i along a, 0.61 + 10i along b and −3.0 + 12i along c."]}, "run_times": {"this_property": ["r²SCAN single point with independent-particle optics (12 atoms, 504 k-points, 252-point k-mesh for the optics, 101 bands, k·p interpolation between the k-points): 57 s on 4 vCPUs (AMD EPYC)."]}}